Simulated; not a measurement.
{"formula": "V9O17", "space_group": "P-1", "property": "surface energy and work function", "of": {"face": "(1 -1 1)", "terminations": ["O (out of VO3), with V (out of V2O) at 0.98 Å, O at 1.15 Å, half a plane of O at 1.29 Å, O at 1.44 Å, VO (out of VO3) at 1.71 Å and V at 1.89 Å beneath it as cut", "2 O (out of VO3), with half a plane of O at 0.32 Å, VO (out of V2O) at 0.60 Å, V at 0.80 Å, V2O at 0.99 Å, O at 1.12 Å, 2 O at 1.27 Å, O at 1.41 Å, VO2 (out of VO3) at 1.65 Å and V at 1.86 Å beneath it as cut"]}, "method": {"name": "r²SCAN on a slab", "program": "dft", "known_error": "In our r²SCAN tests on four faces of Fe and Ni, work functions were 0.25 to 1.0 eV too low, and Fe's mean surface energy matched measurement; other magnets' are untested."}, "notes": ["Those differ slightly, which adds to the error of any difference between the runs, and can by itself fail a check.", "The slab was started in the crystal's magnetic order, and no other was tried at the face.", "The surface stress is rough: in our test on one face of a metal, it went from 0.8 to 1.9 N/m with the mesh and the thickness.", "The moments are sizes, for each element's outermost atoms, however deep those lie. Each is within a sphere whose radius is about 0.4 of its atom's shortest bond, so a change in that bond at the face changes the value by that alone.", "The cut isn't flat, but goes round some atoms.", "The cut breaks 18.2 V–O (1.86 to 2.12 Å) bonds per nm², for the two new faces together.", "The slab's two sides differ, so its energy and stress are their means, and any pair of numbers is in the order of the terminations.", "The slab's atoms weren't shaken in DFT, so any distortion that orders the orbitals at the face may have been missed. In our tests with a U on six faces whose ions have a choice of orbitals, shaking lowered two surface energies, by 12 and 23%.", "The slab is bare and stoichiometric. A learned potential (PET-OMat) chose its cut and starting positions, from which r²SCAN relaxed it, with its middle held. A reconstruction may have been missed, and no other thickness was tried.", "The remaining notes are on the crystal's structure and ground state.", "Without a U, r²SCAN can turn an insulating oxide or halide with moments into a metal.", "r²SCAN can give a metal moments that are too large, or that the real one lacks, and can choose the wrong order."], "caution": "Some of these results are doubtful; see the notes after them.", "values": {"mean_surface_energy_J_per_m2": 1.18, "work_function_eV": [5.12, 5.47], "mean_tensile_surface_stress_averaged_over_directions_N_per_m": 0.4, "outer_atoms_move_out_from_slab_middle_A": [{"O": -0.12}, {"O": {"least": -0.17, "greatest": 0.41}}], "moment_within_spheres_of_topmost_atoms_μB": [{"V": 0.58}, {"V": 0.61}], "their_moment_within_spheres_in_the_crystal_μB": [{"V": 0.83}, {"V": 0.96}]}, "structure": {"cell": {"a": 5.413, "b": 6.989, "c": 14.512, "alpha": 96.88, "beta": 90.86, "gamma": 108.97}, "sites": [["V", "1a", 0, 0, 0], ["V", "1c", 0, 0.5, 0], ["V", "2i", 0.1758, 0.4095, 0.7728], ["V", "2i", 0.1717, 0.9116, 0.7769], ["V", "2i", 0.2504, 0.8928, 0.337], ["V", "2i", 0.2514, 0.4033, 0.3396], ["V", "2i", 0.3055, 0.8082, 0.5446], ["V", "2i", 0.2992, 0.3068, 0.5407], ["V", "2i", 0.4027, 0.788, 0.1118], ["V", "2i", 0.4099, 0.2909, 0.1131], ["O", "2i", 0.0353, 0.8146, 0.4555], ["O", "2i", 0.0545, 0.6339, 0.1278], ["O", "2i", 0.0524, 0.116, 0.7293], ["O", "2i", 0.1125, 0.7661, 0.6387], ["O", "2i", 0.1233, 0.2921, 0.0379], ["O", "2i", 0.1326, 0.6032, 0.3069], ["O", "2i", 0.1919, 0.2563, 0.2222], ["O", "2i", 0.2252, 0.0377, 0.8956], ["O", "2i", 0.2959, 0.5399, 0.4795], ["O", "2i", 0.2835, 0.6909, 0.805], ["O", "2i", 0.2966, 0.0079, 0.0808], ["O", "2i", 0.3497, 0.1867, 0.4052], ["O", "2i", 0.3639, 0.6687, 0.9892], ["O", "2i", 0.3872, 0.4479, 0.66], ["O", "2i", 0.463, 0.1075, 0.571], ["O", "2i", 0.4635, 0.4124, 0.8451], ["O", "2i", 0.4762, 0.9408, 0.2469]], "relaxed_in": "r²SCAN", "starting_structure": "a calculated one from the Materials Project", "slab": {"atoms": 156, "thickness_A": 14.1, "surface_cell": {"a": 7.32, "b": 15.57, "gamma": 105.4}}}, "ground_state": {"method": "r²SCAN", "program": "dft", "energy_above_hull_meV_per_atom": 3, "magnetic_order": "ferromagnetic"}, "notes_on_the_results": {"notes": ["In r²SCAN+U (U = 1 eV on V) the crystal has a gap of 0.06 eV. Here it's relaxed and cut without the U, which our slabs keep only for closed shells, or for magnets with a clear gap. The slab's d or f electrons may still have settled in other orbitals than the crystal's, which isn't checked directly.", "Another cut of this face gives 1.14 J/m², as the mean of its two sides."]}, "run_times": {"this_property": ["The learned potential PET-OMat, first guess at the structure, which DFT may not use (52 atoms): 13 s on 4 vCPUs (AMD EPYC).", "The learned potential PET-OMat, screening and relaxations of candidate slabs, 5 runs: from 10 s (at most 96 atoms) to 14 min (at most 166 atoms, 11 faces) on 16 vCPUs (AMD EPYC), summing to 21 min.", "r²SCAN relaxation in a fixed cell (52 atoms, 42 k-points, spin-polarised, cell with vacuum, 9 steps): 3.4 min on 16 vCPUs (AMD EPYC).", "r²SCAN relaxation in a fixed cell, 2 runs (156 atoms, 15 k-points, spin-polarised, cell with vacuum): 25 min (17 steps) and 26 min (14 steps) on 32 vCPUs (AMD EPYC).", "r²SCAN single point, 4 runs (52 atoms, spin-polarised): from 4.0 min (80 k-points, cell with vacuum) to 9.2 min (440 k-points) on 16 vCPUs (AMD EPYC), summing to 30 min.", "r²SCAN single point, 4 runs (spin-polarised, cell with vacuum): from 8.6 min (104 atoms, 40 k-points) to 19 min (156 atoms, 32 k-points) on 32 vCPUs, summing to 50 min.", "r²SCAN relaxation in a fixed cell, 2 runs (104 atoms, 21 k-points, spin-polarised, cell with vacuum): 2.8 h (9 steps) and 4.6 h (11 steps) on 16 vCPUs (AMD EPYC).", "Together these used 187 vCPU-hours.", "These runs were for 5 cuts of its faces together."]}}